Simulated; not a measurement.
{"formula": "InSb", "space_group": "F-43m", "property": "the optical frequencies, with the atoms that move in each", "method": {"name": "lattice dynamics at Γ, starting from the crystal as relaxed in HSE06", "program": "our DFT code", "run_in": "HSE06", "as_run": ["Our DFT code calculated the vibrations at Γ by perturbation theory in HSE06, for the relaxed crystal."], "in_general": "The harmonic frequencies at the zone centre of the primitive cell are calculated in the ground state's own method and magnetic order, for a metal or an insulator. They leave out the longitudinal shift, anharmonicity and the rest of the zone, so they can't show that a crystal is stable. Against 15 or more crystals' measurements, r²SCAN's and HSE06's highest frequency was typically 2 or 3% off, more if soft. Our DFT code gives the force constants, or VASP the forces on displaced atoms, from which our own scripts take them. The scripts impose the crystal's symmetry and the acoustic sum rule, and find the modes."}, "notes": ["Our DFT code calculated the vibrations at Γ by perturbation theory in HSE06, for the relaxed crystal."], "structure": {"cell": {"a": 6.547}, "sites": [["In", "4a", 0, 0, 0], ["Sb", "4c", 0.25, 0.25, 0.25]], "relaxed_in": "HSE06", "starting_structure": "a measured one from the Crystallography Open Database"}, "values": {"lowest_optical_vibration_at_Γ_in_cm⁻¹": 177, "highest_vibration_at_Γ_without_the_longitudinal_shift_in_cm⁻¹": 177}, "notes_on_the_results": {"notes": ["Optical vibrations at Γ in cm⁻¹: 177 (×3). Its kinetic energy is 51% In and 49% Sb.", "Each element's frequency in cm⁻¹, if one of its atoms moved in every primitive cell, all in step, with the other atoms held, as a root mean square over sites and directions: In 127 and Sb 123. The root mean square of all the frequencies at Γ, with the three acoustic ones as zero, is 125 cm⁻¹."]}, "run_times": {"this_calculation": ["Our DFT code, HSE06 DFPT Γ-point phonons with their ground state (2 atoms, 8×8×8 k-mesh): 47 s on 32 vCPUs (AMD EPYC)."]}}